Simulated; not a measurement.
{"formula": "YPtCuGa2", "space_group": "P4/nmm", "property": "relaxed structure and formation energy", "method": {"name": "r²SCAN", "program": "dft", "known_error": "On alloys and other crystals with few anions or none in our tests, it missed measured formation enthalpies by 0.05 eV per atom and volumes by 1.5% on average. Its competing phases and elements may have used any of our builds. Put on one zero, their energies agreed within 0.13 meV per atom in nine of ten, but about one magnetic run in fifty ended in another state."}, "notes": ["A learned potential took the relaxation's first steps, and DFT finished it. No distortion of lower symmetry was looked for, except any that an order of spins or orbitals brings, so the crystal may be unstable against one.", "The values with spin–orbit coupling rest on a further run, with no atom moved. All the others leave it out.", "The hull is built from a list of measured and predicted phases of these elements, in the same method. Most of those were relaxed by a learned potential and then loosely by DFT, which in a few left the potential's cell as it was.", "In our tests the cohesive energies of 22 transition metals missed by 0.4 eV per atom on average, and a compound carries its elements' errors in proportion.", "The states at the Fermi level are averaged over about 0.1 eV.", "A label such as Ga1 counts that element's sites, in the structure's order.", "The formation energy is relative to hcp Y (ferromagnetic in r²SCAN, unlike the real metal; the moments lower that metal by about 40 meV per Y atom), fcc Pt, fcc Cu and α-Ga.", "Our list of phases has no other structure of this formula, so none was compared."], "values": {"formation_energy_eV_per_atom": -0.774, "energy_above_hull_meV_per_atom": 38, "cohesive_energy_eV_per_atom": 4.65, "band_gap_eV": 0.0, "states_at_fermi_level_per_eV_per_atom": 0.56, "unenhanced_sommerfeld_coefficient_mJ_per_K2_per_mol_of_atoms": 1.32, "density_g_per_cm3": 9.11, "volume_Å3_per_atom": 17.75, "magnetic_order": "none", "formation_energy_with_spin_orbit_eV_per_atom": -0.769, "band_gap_with_spin_orbit_eV": 0.0, "states_at_fermi_level_with_spin_orbit_per_eV_per_atom": 0.53, "dimensions_of_bonding": 3, "is_polar": false, "nearest_neighbours_Å": {"Cu–Ga": 2.43, "Pt–Ga": 2.47, "Y–Pt": 3.16}, "neighbours": {"Y": "4 Pt at 3.16 Å, 8 Ga (4 at 3.18 and 4 at 3.38 Å) and 4 Cu at 3.27 Å", "Pt": "5 Ga (1 at 2.47 and 4 at 2.53 Å) and 4 Y at 3.16 Å", "Cu": "4 Ga at 2.43 Å, 4 Cu at 2.92 Å and 4 Y at 3.27 Å [distorted cuboctahedron]", "Ga1": "4 Pt at 2.53 Å, 4 Ga at 2.92 Å and 4 Y at 3.38 Å [distorted cuboctahedron]", "Ga2": "4 Cu at 2.43 Å, 1 Pt at 2.47 Å and 4 Y at 3.18 Å"}, "lowest_mixture_of_other_formulas": [{"formula": "YPtGa2", "space_group": "Cmcm", "share_of_atoms": 0.8, "formation_energy_eV_per_atom": -1.015, "structure_is_by_analogy": true}, {"formula": "Cu", "share_of_atoms": 0.2}], "energy_above_that_mixture_meV_per_atom": 38}, "structure": {"origin_choice": 2, "cell": {"a": 4.125, "c": 10.432}, "sites": [["Y", "2c", 0.25, 0.25, 0.2435], ["Pt", "2c", 0.25, 0.25, 0.6411], ["Cu", "2a", 0.75, 0.25, 0], ["Ga", "2b", 0.75, 0.25, 0.5], ["Ga", "2c", 0.25, 0.25, 0.8775]], "relaxed_in": "r²SCAN", "before_relaxation": {"source": "a calculated one from the Open Quantum Materials Database", "space_group": "P4/nmm", "origin_choice": 2, "cell": {"a": 4.139, "c": 10.607}, "sites": [["Y", "2c", 0.25, 0.25, 0.2477], ["Pt", "2c", 0.25, 0.25, 0.6418], ["Cu", "2a", 0.75, 0.25, 0], ["Ga", "2b", 0.75, 0.25, 0.5], ["Ga", "2c", 0.25, 0.25, 0.8765]]}}, "notes_on_the_results": {"notes": ["No lower state came from starting with parallel or opposed spins."]}, "run_times": {"relaxation_and_ground_state": ["The learned potential PET-MAD, first guess at the structure, which DFT may not use (10 atoms): 14 s on 4 vCPUs (AMD EPYC).", "r²SCAN single point, 8 runs (10 atoms): from 8 s (216 k-points, light settings) to 23 s (196 k-points, spin-polarised, light settings) on 4 vCPUs (AMD EPYC), summing to 2.1 min.", "r²SCAN single point, 4 runs (20 atoms, spin-polarised, light settings): from 12 s (98 k-points) to 22 s (108 k-points) on 16 vCPUs (AMD EPYC), summing to 69 s.", "r²SCAN relaxation (10 atoms, 256 k-points, 6 steps): 12 s on 16 vCPUs (AMD EPYC).", "r²SCAN single point with band energies (10 atoms, 256 k-points, bands at 126 k-points): 10 s on 16 vCPUs (AMD EPYC).", "r²SCAN single point with density of states (10 atoms, 147 k-points, 1,176-point k-mesh for the density of states): 19 s on 4 vCPUs (AMD EPYC).", "r²SCAN+SOC single point with density of states (10 atoms, 147 k-points, 1,176-point k-mesh for the density of states): 29 s on 16 vCPUs (AMD EPYC).", "Together these used 42 vCPU-minutes."]}}